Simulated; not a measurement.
{"formula": "Cu6Zn3Sn3Se4S8", "space_group": "Cm", "property": "refractive index and optical absorption", "method": {"name": "r²SCAN by independent particles, moved to HSE06's gap, without excitons, local fields, phonons or spin–orbit coupling", "program": "dft", "known_error": "In our tests on 54 crystals with direct gaps over 1.2 eV, it missed the refractive index measured below the gap by 3% on average, while Abbe numbers were about a quarter too high, and absorption near the edge was often only half the measured."}, "notes": ["The onsets share the error of HSE06's gap. In our tests on 80 compounds of Cu or Ag, HSE06 missed the measured gap by 0.35 eV on average, and was usually too narrow.", "The remaining notes are on the crystal's structure and ground state.", "r²SCAN puts Cu's and Ag's filled d levels too high, so such a compound's gap is typically 0.6 to 1.1 eV too narrow, and can close."], "caution": "Some of these results are doubtful; see the notes after them.", "values": {"refractive_index_at_long_wavelengths": 2.93, "electronic_permittivity": 8.6, "refractive_index_at_589_nm": 3.13, "refractive_index_at_589_nm_by_polarisation": {"along b": 2.87, "along a": 3.19, "perpendicular to the ab plane": 3.33}, "birefringence_at_long_wavelengths": 0.147, "birefringence_at_589_nm": 0.455, "abbe_number": null, "onset_of_direct_absorption_at_1_per_μm_eV": 0.96, "onset_above_band_gap_eV": 0.03, "onset_of_direct_absorption_at_10_per_μm_eV": 1.91, "direct_absorption_at_589_nm_per_μm": 16, "efficiency_of_an_ideal_solar_cell_0.5_μm_thick_by_direct_absorption_percent": 29.6}, "structure": {"cell": {"a": 7.799, "b": 7.742, "c": 17.033, "beta": 103.3}, "sites": [["Cu", "4b", 0, 0.2345, 0], ["Cu", "4b", 0.1628, 0.2498, 0.3289], ["Cu", "4b", 0.3354, 0.2361, 0.6698], ["Zn", "2a", 0.1785, 0, 0.8422], ["Zn", "2a", 0.507, 0, 0.5133], ["Zn", "2a", 0.8412, 0, 0.1723], ["Sn", "2a", 0.0023, 0, 0.5086], ["Sn", "2a", 0.3323, 0, 0.1702], ["Sn", "2a", 0.6662, 0, 0.8401], ["Se", "2a", 0.2189, 0, 0.4168], ["Se", "2a", 0.5495, 0, 0.0791], ["Se", "2a", 0.695, 0, 0.4161], ["Se", "2a", 0.8852, 0, 0.7499], ["S", "2a", 0.0335, 0, 0.084], ["S", "2a", 0.3686, 0, 0.7529], ["S", "4b", 0.0493, 0.2551, 0.5973], ["S", "4b", 0.2141, 0.2437, 0.9275], ["S", "4b", 0.3772, 0.2565, 0.2578]], "relaxed_in": "r²SCAN", "starting_structure": "a calculated one from the Materials Project"}, "ground_state": {"method": "r²SCAN", "program": "dft", "energy_above_hull_meV_per_atom": 18, "magnetic_order": "none"}, "notes_on_the_results": {"notes": ["Every transition is moved up by 0.74 eV, which makes the least direct gap 0.93 eV, as in HSE06. That is also its band gap.", "The transition across r²SCAN's least direct gap, at Γ, is allowed: its Kane energy 2|p|²/m is 1.01 eV, as a mean over polarisations. Another strong transition lies only 0.04 eV higher, and isn't counted.", "Some polarisation reaches 1 per μm at 0.93 eV, and at 1.10 eV all of them do, a spread of 0.17 eV. The first polarisation lies along b and the last nearly perpendicular to the ab plane, 90° apart.", "Up to 8 eV, the mean ε₂, smoothed, has peaks of 4.9 at 2.3 eV, 4.2 at 3.3 eV, 9.6 at 5.1 eV and 8.5 at 7.3 eV.", "Light of 589 nm lies above the direct gap, so the index there is the real part of a complex one, which we haven't tested and which can change fast with the wavelength. The mean index doesn't rise from 656 nm to 486, where it is 3.13 and 2.71, so it has no Abbe number.", "Sunlight (AM1.5G) offers 51.8 mA/cm² above the band gap of 0.93 eV, of which a film 500 nm thick on a mirror, with no reflection at its front, absorbs 50.0. With only the radiative loss of a perfect absorber with that gap, a film's efficiency would be 29.6%. That is as uncertain as the absorption near the edge.", "The shift exceeds the gap that it corrects, so the strength of the absorption near the edge is uncertain.", "The remaining notes are on the crystal's structure and ground state.", "The ground state's band edges weren't searched for again with spin–orbit coupling, so its gap with that may be too wide."]}, "run_times": {"this_property": ["HSE06 single point with band energies, 2 runs (24 atoms, 48 k-points): 1.9 min (bands at 2 k-points) and 2.1 min (bands at 5 k-points) on 32 vCPUs (AMD EPYC).", "HSE06 single point (24 atoms, 48 k-points): 5.1 min on 32 vCPUs (AMD EPYC).", "r²SCAN single point with independent-particle optics, 2 runs (24 atoms, 75 k-points): 57 s (1 k-point for the optics, 30 empty bands) and 28 min (95 empty bands) on 16 vCPUs (AMD EPYC).", "Together these used 13 vCPU-hours."]}}